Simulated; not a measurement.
{"formula": "Sc3AuZn2", "space_group": "P4/mmm", "property": "Bader charges", "method": {"name": "r²SCAN, with Bader's analysis of the density", "program": "our DFT code", "known_error": "In our tests on over 100 crystals, our DFT code's and VASP's mean charges of an element differed by 0.01 e in the median, and by about 0.3 e at most, in perchlorates, where our DFT code's match a calculation with all the electrons."}, "notes": ["Sites are numbered by element in the order of the structure's list, and are given only where an element's atoms differ by 0.05 e or more.", "A Bader charge is not an oxidation state: in a salt it's usually smaller, and in an alloy it also counts how the atoms share the space.", "Our own script averages the atoms' charges, and gives any maximum of the density on a bond between two like atoms of a non-metal or metalloid to those atoms.", "Electrons between the atoms, as in an electride, count as an atom's unless the density has a maximum there.", "The values leave out spin–orbit coupling."], "values": {"mean_charges_e": {"Sc": 1.52, "Au": -1.79, "Zn": -1.38}, "charges_of_unlike_sites_e": {"Sc1": 1.44, "Sc2": 1.55}, "mean_basin_volumes_Å3": {"Sc": 11.9, "Au": 28.4, "Zn": 24.2}}, "structure": {"cell": {"a": 3.353, "c": 10.008}, "sites": [["Sc", "1a", 0, 0, 0], ["Sc", "2g", 0, 0, 0.3304], ["Au", "1d", 0.5, 0.5, 0.5], ["Zn", "2h", 0.5, 0.5, 0.1607]], "relaxed_in": "r²SCAN", "starting_structure": "a calculated one from the Alexandria database"}, "ground_state": {"method": "r²SCAN", "program": "our DFT code", "energy_above_hull_meV_per_atom": 4, "magnetic_order": "none"}, "run_times": {"this_property": ["Our DFT code, r²SCAN single point with Bader charges (6 atoms, 768 k-points): 28 s on 4 vCPUs (Intel Xeon)."]}}